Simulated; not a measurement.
{"material": "Mg₂Cu on InP(001)", "family": "metallic compounds on III–V and II–VI semiconductors", "design": {"semiconductor": "InP", "face": "(001)", "contact": "Mg2Cu"}, "name": "Mg₂Cu on InP(001)", "semiconductor": "InP", "semiconductor_face": "(001)", "contact": "Mg2Cu", "contact_structure": "relaxed from COD 1525235", "contact_space_group": "Fddd", "spin": "none, so any magnetic order is left out", "terminating_element": null, "segregated_element": null, "method": "Periodic cells of alternating semiconductor and contact, each with two interfaces and its own orientation of the contact, which takes the strain. The learned potential PET-MAD chose each cell's endings and arrangement. Our DFT code then relaxed all but the semiconductor's middle in r²SCAN (PAW, 480 eV). A barrier joins r²SCAN's Fermi level to the bulk's HSE06 band edges through the electrostatic potential in that middle, with spin–orbit coupling in the valence edge. It and the interface energy are means of the cell's two interfaces. The interface energy is against the bulk semiconductor and the strained contact, whose strain energy is the learned potential's, at the chemical potentials given, which are in the middle of any range that is left free, and against the pure element for any added atoms. That with no reservoir has each cell at the potentials that favour it least, of those that the two crystals allow. A relaxation has settled once its forces are under 0.12 eV/Å and the next step promises under 0.03 eV, or once they are under 0.35 eV/Å and two steps have gained under 0.03 eV.", "check_against_measurements": {"summary": "This method failed its comparison with measurements on such contacts. Against 47 published barriers of cleanly laid contacts on III–V crystals, nearly all pure metals and two on an antimony-covered face, it was 0.30 eV off (root mean square), and 0.19 eV too low on average. The difference between two contacts on one crystal was 0.22 eV off, which is worse than the 0.17 eV of predicting none, though the difference between two semiconductors under one metal did beat that. These compounds, the ordered alloys and interface energies are unchecked. So these values are this method's, and aren't known to be a real contact's.", "properties": {}}, "notes": ["every interface is clean and at 0 K; the search lets the outer 3 to 4 Å of each crystal mix, which for a reactive metal can take up most or all of the contact, as that may be only 11 Å thick", "the search is short and can miss the lowest arrangement, and the barriers have no image lowering or band bending", "the k-mesh is shifted to leave out the zone's centre, so states at a band's very edge aren't sampled; a negative barrier means that the Fermi level lies in the band, and its size is rough", "VASP supplied the band edges' small steps from the k-mesh to the true extrema, and the spin–orbit shift"], "caution": "Some of these results are doubtful; see the notes after them.", "electron_barrier_eV": -0.07, "hole_barrier_eV": 1.4, "hse06_band_gap_eV": 1.34, "interface_energy_J_per_m2": -0.07, "interface_energy_with_no_reservoir_J_per_m2": 0.18, "values_are": "means over the cells", "cells_without_a_result": 0, "barrier_standard_error_eV": 0.18, "barrier_standard_error_is": "from these cells' scatter", "chemical_potentials_against_the_elements_eV": {"In": -0.38, "P": -0.38, "Mg": -0.07, "Cu": -0.15}, "cells": [{"contact_face": "(001)", "contact_strains_percent": [6.5, -6.7], "area_angstrom2": 69.7, "formula": "Cu18In32Mg41P37", "electron_barrier_eV": 0.11, "hole_barrier_eV": 1.23, "interface_energy_J_per_m2": -0.11, "rough_electron_barriers_at_the_semiconductors_upper_and_lower_faces_from_the_field_in_its_middle_eV": [-0.16, 0.38], "k_mesh": [4, 4, 1], "largest_force_eV_per_angstrom": 0.065, "relaxation_settled": true, "thickest_mixed_layer_angstrom": 3.6, "contact_atoms": 59, "contact_atoms_over_3.6_angstrom_from_the_semiconductors": 37, "structure_from_the_learned_potential": {"lattice_angstrom": [[-8.349, 0.0, 0.0], [-4.174, -8.349, 0.0], [-0.406, -3.974, 40.333]], "species": ["Mg", "Mg", "Mg", "Cu", "Cu", "Cu", "Cu", "Cu", "Cu", "Mg", "Mg", "Mg", "Mg", "Mg", "Mg", "Mg", "Mg", "P", "P", "P", "P", "In", "In", "In", "In", "P", "P", "P", "P", "In", "In", "In", "In", "P", "P", "P", "P", "In", "In", "In", "In", "P", "P", "P", "P", "In", "In", "In", "In", "P", "P", "P", "P", "In", "In", "In", "In", "P", "P", "P", "P", "In", "In", "In", "In", "P", "P", "P", "P", "In", "In", "In", "In", "P", "P", "P", "P", "In", "In", "In", "Mg", "In", "P", "P", "P", "Mg", "Mg", "Mg", "Mg", "Mg", "P", "P", "Mg", "Mg", "Mg", "Cu", "Cu", "Cu", "Cu", "Cu", "Cu", "Mg", "Mg", "Mg", "Mg", "Mg", "Mg", "Mg", "Mg", "Mg", "Mg", "Mg", "Mg", "Cu", "Cu", "Cu", "Cu", "Cu", "Cu", "Mg", "Mg", "Mg", "Mg", "Mg", "Mg", "Mg", "Mg", "Mg"], "cartesian_positions_angstrom": [[-3.963, -3.198, -16.372], [-8.378, -0.415, -16.252], [-8.326, -5.982, -16.196], [-8.255, -3.227, -15.694], [-3.849, -0.373, -15.614], [-3.891, -5.962, -15.462], [-6.128, -4.511, -15.469], [-10.302, -4.457, -15.391], [-10.314, -7.607, -15.312], [-6.092, -1.877, -14.875], [-6.146, -7.033, -14.592], [-1.968, -2.018, -14.193], [-4.478, -4.234, -13.4], [-10.373, -5.91, -13.326], [-7.856, -4.215, -13.32], [-7.936, 0.004, -13.209], [-8.539, -8.342, -13.116], [-8.384, -2.129, -11.973], [-4.175, -2.182, -11.954], [-4.134, -6.252, -11.836], [-8.337, -6.218, -11.795], [-6.272, -2.102, -10.431], [-2.096, -2.113, -10.418], [-6.22, -6.255, -10.288], [-10.429, -6.246, -10.196], [-2.083, -0.036, -8.896], [-6.259, -0.056, -8.869], [-6.262, -4.143, -8.869], [-2.087, -4.124, -8.826], [-0.005, -0.012, -7.392], [-4.165, -0.009, -7.395], [-8.341, -4.168, -7.37], [-4.184, -4.161, -7.369], [-4.175, -6.268, -5.919], [-8.347, -6.27, -5.916], [-8.346, -2.085, -5.901], [-4.174, -2.08, -5.9], [-6.262, -2.087, -4.428], [-2.087, -2.087, -4.428], [-6.262, -6.262, -4.428], [-10.436, -6.262, -4.428], [-10.436, -8.349, -2.952], [-6.262, -8.349, -2.952], [-6.262, -4.174, -2.952], [-2.087, -4.174, -2.952], [-4.174, -4.174, -1.476], [-8.349, -4.174, -1.476], [0.0, 0.0, -1.476], [-4.174, 0.0, -1.476], [-4.174, -2.087, 0.0], [-8.349, -2.087, 0.0], [-4.174, -6.262, 0.0], [-8.349, -6.262, 0.0], [-10.436, -6.262, 1.476], [-6.262, -6.262, 1.476], [-6.262, -2.087, 1.476], [-2.087, -2.087, 1.476], [-2.087, -4.174, 2.952], [-6.262, -4.174, 2.952], [-10.436, -8.349, 2.952], [-6.262, -8.349, 2.952], [-4.174, 0.0, 4.428], [0.0, 0.0, 4.428], [-4.174, -4.174, 4.428], [-8.349, -4.174, 4.428], [-8.405, -6.26, 5.949], [-4.155, -6.259, 5.895], [-4.139, -2.086, 5.952], [-8.359, -2.094, 5.889], [-2.024, -2.085, 7.431], [-6.289, -2.016, 7.33], [-10.497, -6.252, 7.464], [-6.253, -6.326, 7.292], [-6.29, -0.002, 8.906], [-6.328, -4.204, 8.822], [-2.228, -4.15, 8.991], [-6.053, -8.322, 8.949], [-4.105, -0.309, 10.21], [-4.372, -3.193, 10.218], [-8.434, -4.343, 10.343], [-5.819, -6.096, 10.64], [-8.128, -0.035, 10.752], [-8.105, -6.62, 11.838], [-8.168, -2.346, 11.985], [-4.819, -4.491, 12.425], [-2.352, -3.068, 12.495], [-11.469, -6.718, 13.178], [-5.64, -1.905, 13.201], [-7.392, -4.49, 13.395], [-6.001, -7.254, 13.415], [-3.016, -1.161, 13.974], [-10.11, -4.781, 14.237], [-8.666, -1.52, 14.474], [-8.705, -7.184, 14.56], [-4.424, -4.456, 14.94], [-6.612, -0.242, 15.476], [-2.354, -2.912, 15.582], [-4.457, -7.2, 15.582], [-4.537, -1.567, 15.629], [-6.54, -5.821, 15.704], [-8.554, -4.434, 15.785], [-6.597, -2.926, 16.37], [-2.386, -0.18, 16.396], [-10.679, -5.956, 16.487], [-3.832, -2.957, 17.893], [-7.965, -5.769, 17.997], [-8.013, -0.242, 17.881], [-9.295, -3.004, 17.942], [-5.065, -5.799, 17.934], [-5.125, -0.194, 17.876], [-6.566, -2.974, 19.456], [-10.703, -5.749, 19.45], [-2.384, -0.212, 19.419], [-4.475, -4.359, 20.17], [-8.633, -7.179, 20.204], [-8.649, -1.588, 20.246], [-2.373, -2.967, 20.218], [-6.539, -5.758, 20.233], [-6.551, -0.222, 20.184], [-4.459, -1.596, 21.01], [-8.627, -4.378, 21.052], [-4.456, -7.162, 20.95], [-3.021, -4.402, 22.39], [-7.16, -7.185, 22.461], [-7.173, -1.599, 22.549], [-5.89, -4.383, 22.545], [-10.085, -7.184, 22.449], [-1.748, -1.633, 22.613]]}, "structure_relaxed_in_r2scan": {"lattice_angstrom": [[-8.349, 0.0, 0.0], [-4.174, -8.349, 0.0], [-0.392, -4.016, 40.322]], "species": ["Mg", "Mg", "Mg", "Cu", "Cu", "Cu", "Cu", "Cu", "Cu", "Mg", "Mg", "Mg", "Mg", "Mg", "Mg", "Mg", "Mg", "P", "P", "P", "P", "In", "In", "In", "In", "P", "P", "P", "P", "In", "In", "In", "In", "P", "P", "P", "P", "In", "In", "In", "In", "P", "P", "P", "P", "In", "In", "In", "In", "P", "P", "P", "P", "In", "In", "In", "In", "P", "P", "P", "P", "In", "In", "In", "In", "P", "P", "P", "P", "In", "In", "In", "In", "P", "P", "P", "P", "In", "In", "In", "Mg", "In", "P", "P", "P", "Mg", "Mg", "Mg", "Mg", "Mg", "P", "P", "Mg", "Mg", "Mg", "Cu", "Cu", "Cu", "Cu", "Cu", "Cu", "Mg", "Mg", "Mg", "Mg", "Mg", "Mg", "Mg", "Mg", "Mg", "Mg", "Mg", "Mg", "Cu", "Cu", "Cu", "Cu", "Cu", "Cu", "Mg", "Mg", "Mg", "Mg", "Mg", "Mg", "Mg", "Mg", "Mg"], "cartesian_positions_angstrom": [[-3.976, -3.186, -16.392], [-8.384, -0.435, -16.279], [-8.338, -5.955, -16.241], [-8.244, -3.218, -15.689], [-3.906, -0.377, -15.626], [-3.914, -5.945, -15.472], [-6.127, -4.518, -15.476], [-10.308, -4.45, -15.398], [-10.33, -7.581, -15.352], [-6.105, -1.87, -14.877], [-6.17, -7.049, -14.651], [-1.975, -2.007, -14.261], [-4.45, -4.228, -13.401], [-10.36, -5.924, -13.356], [-7.875, -4.202, -13.324], [-7.97, 0.004, -13.222], [-8.517, -8.35, -13.107], [-8.359, -2.125, -11.949], [-4.185, -2.182, -11.928], [-4.111, -6.249, -11.833], [-8.339, -6.215, -11.791], [-6.27, -2.103, -10.423], [-2.088, -2.114, -10.431], [-6.211, -6.261, -10.312], [-10.42, -6.24, -10.199], [-2.082, -0.036, -8.889], [-6.255, -0.048, -8.851], [-6.258, -4.156, -8.857], [-2.083, -4.12, -8.812], [-0.004, -0.013, -7.398], [-4.16, -0.01, -7.398], [-8.334, -4.171, -7.374], [-4.182, -4.162, -7.374], [-4.176, -6.268, -5.906], [-8.347, -6.27, -5.902], [-8.346, -2.085, -5.889], [-4.174, -2.08, -5.887], [-6.262, -2.087, -4.428], [-2.087, -2.087, -4.428], [-6.262, -6.262, -4.428], [-10.436, -6.262, -4.428], [-10.436, -8.349, -2.952], [-6.262, -8.349, -2.952], [-6.262, -4.174, -2.952], [-2.087, -4.174, -2.952], [-4.174, -4.174, -1.476], [-8.349, -4.174, -1.476], [0.0, 0.0, -1.476], [-4.174, 0.0, -1.476], [-4.174, -2.087, 0.0], [-8.349, -2.087, 0.0], [-4.174, -6.262, 0.0], [-8.349, -6.262, 0.0], [-10.436, -6.262, 1.476], [-6.262, -6.262, 1.476], [-6.262, -2.087, 1.476], [-2.087, -2.087, 1.476], [-2.087, -4.174, 2.952], [-6.262, -4.174, 2.952], [-10.436, -8.349, 2.952], [-6.262, -8.349, 2.952], [-4.174, 0.0, 4.428], [0.0, 0.0, 4.428], [-4.174, -4.174, 4.428], [-8.349, -4.174, 4.428], [-8.405, -6.263, 5.938], [-4.157, -6.26, 5.878], [-4.138, -2.086, 5.94], [-8.348, -2.091, 5.878], [-2.014, -2.084, 7.422], [-6.284, -2.017, 7.344], [-10.501, -6.258, 7.457], [-6.252, -6.326, 7.3], [-6.311, 0.0, 8.909], [-6.304, -4.202, 8.8], [-2.213, -4.156, 8.943], [-6.062, -8.33, 8.913], [-4.105, -0.279, 10.204], [-4.339, -3.156, 10.207], [-8.416, -4.324, 10.314], [-5.749, -6.033, 10.673], [-8.173, -0.047, 10.755], [-8.019, -6.567, 11.8], [-8.238, -2.362, 11.974], [-4.839, -4.361, 12.43], [-2.38, -3.088, 12.568], [-11.45, -6.833, 13.291], [-5.683, -1.849, 13.26], [-7.419, -4.458, 13.414], [-6.011, -7.238, 13.436], [-2.98, -1.132, 13.993], [-10.157, -4.83, 14.259], [-8.671, -1.505, 14.5], [-8.694, -7.186, 14.617], [-4.429, -4.459, 14.942], [-6.606, -0.25, 15.448], [-2.351, -2.909, 15.578], [-4.485, -7.189, 15.614], [-4.526, -1.565, 15.652], [-6.554, -5.81, 15.693], [-8.578, -4.432, 15.8], [-6.604, -2.918, 16.368], [-2.413, -0.168, 16.425], [-10.686, -5.961, 16.518], [-3.848, -2.953, 17.899], [-7.974, -5.78, 17.998], [-8.018, -0.243, 17.885], [-9.314, -2.999, 17.951], [-5.075, -5.798, 17.949], [-5.139, -0.183, 17.869], [-6.573, -2.977, 19.464], [-10.709, -5.755, 19.47], [-2.386, -0.212, 19.437], [-4.474, -4.357, 20.137], [-8.637, -7.183, 20.192], [-8.657, -1.591, 20.242], [-2.383, -2.968, 20.222], [-6.549, -5.768, 20.229], [-6.55, -0.219, 20.192], [-4.461, -1.605, 21.004], [-8.635, -4.38, 21.04], [-4.458, -7.15, 20.939], [-3.037, -4.404, 22.391], [-7.16, -7.224, 22.446], [-7.177, -1.598, 22.534], [-5.887, -4.404, 22.504], [-10.071, -7.195, 22.456], [-1.744, -1.662, 22.603]]}}, {"contact_face": "(001)", "contact_strains_percent": [-4.2, -6.7], "area_angstrom2": 104.6, "formula": "Cu30In48Mg67P55", "electron_barrier_eV": -0.25, "hole_barrier_eV": 1.58, "interface_energy_J_per_m2": -0.02, "rough_electron_barriers_at_the_semiconductors_upper_and_lower_faces_from_the_field_in_its_middle_eV": [-0.15, -0.34], "k_mesh": [4, 2, 1], "largest_force_eV_per_angstrom": 0.055, "relaxation_settled": true, "thickest_mixed_layer_angstrom": 3.5, "contact_atoms": 97, "contact_atoms_over_3.6_angstrom_from_the_semiconductors": 64, "structure_from_the_learned_potential": {"lattice_angstrom": [[-8.349, 0.0, 0.0], [-4.174, -12.523, 0.0], [-0.303, 2.444, 40.848]], "species": ["Mg", "Mg", "Mg", "Mg", "Mg", "Cu", "Cu", "Cu", "Cu", "Cu", "Cu", "Cu", "Cu", "Cu", "Cu", "Mg", "Mg", "Mg", "Mg", "Mg", "Mg", "Mg", "Mg", "Mg", "Mg", "Mg", "P", "P", "P", "P", "P", "P", "In", "In", "Mg", "In", "In", "In", "In", "P", "P", "P", "P", "P", "P", "In", "In", "In", "In", "In", "In", "P", "P", "P", "P", "P", "P", "In", "In", "In", "In", "In", "In", "P", "P", "P", "P", "P", "P", "In", "In", "In", "In", "In", "In", "P", "P", "P", "P", "P", "P", "In", "In", "In", "In", "In", "In", "P", "P", "P", "P", "P", "P", "In", "In", "In", "In", "In", "In", "P", "P", "P", "P", "P", "P", "In", "In", "In", "In", "In", "In", "P", "P", "P", "P", "P", "P", "In", "In", "In", "In", "In", "In", "Mg", "Mg", "P", "P", "P", "P", "P", "Mg", "Mg", "Mg", "Mg", "Mg", "Mg", "Mg", "Mg", "P", "P", "Mg", "Mg", "Mg", "Mg", "Mg", "Cu", "Cu", "Cu", "Cu", "Cu", "Cu", "Cu", "Cu", "Cu", "Cu", "Mg", "Mg", "Mg", "Mg", "Mg", "Mg", "Mg", "Mg", "Mg", "Mg", "Mg", "Mg", "Mg", "Mg", "Mg", "Mg", "Mg", "Mg", "Mg", "Mg", "Cu", "Cu", "Cu", "Cu", "Cu", "Cu", "Cu", "Cu", "Cu", "Cu", "Mg", "Mg", "Mg", "Mg", "Mg", "Mg", "Mg", "Mg", "Mg", "Mg", "Mg", "Mg", "Mg", "Mg", "Mg"], "cartesian_positions_angstrom": [[-8.355, -7.564, -16.432], [-3.967, -0.084, -16.392], [-8.342, -2.589, -16.426], [-4.153, -10.015, -16.371], [-4.119, -5.275, -16.335], [-8.33, -5.062, -15.729], [-0.172, -0.07, -15.749], [-4.121, -2.601, -15.592], [-8.399, -10.091, -15.469], [-10.466, -8.733, -15.476], [-10.455, -11.474, -15.46], [-6.247, -1.342, -15.479], [-6.271, -8.703, -15.436], [-6.202, -3.843, -15.423], [-2.083, -3.979, -15.399], [-6.331, -6.213, -14.424], [-6.135, -11.078, -14.392], [-1.951, -1.603, -14.356], [-10.228, -6.422, -14.164], [-4.356, -8.361, -13.649], [-4.585, -0.174, -13.555], [-4.145, -4.039, -13.433], [-10.336, -10.054, -13.365], [-8.276, -4.018, -13.399], [-7.83, -8.491, -13.338], [-7.81, -0.091, -13.312], [-4.137, -6.25, -12.156], [-8.312, -6.288, -12.09], [-4.149, -10.431, -11.985], [-8.409, -2.053, -11.894], [-4.194, -2.08, -11.802], [-8.342, -10.511, -11.786], [-10.429, -6.279, -10.552], [-6.202, -6.256, -10.554], [-4.188, -0.042, -10.418], [-6.393, -2.247, -10.388], [-2.017, -2.216, -10.349], [-6.105, -10.335, -10.338], [-10.575, -10.345, -10.242], [-2.099, -0.0, -8.89], [-6.268, -0.042, -8.876], [-6.23, -8.261, -8.921], [-2.08, -4.278, -8.911], [-6.272, -4.277, -8.906], [-10.446, -8.247, -8.884], [-8.333, -8.312, -7.439], [-8.353, -4.239, -7.417], [-4.174, -8.291, -7.393], [-4.176, -4.208, -7.437], [-4.182, 0.008, -7.254], [-0.011, -0.011, -7.319], [-8.345, -6.279, -5.908], [-8.35, -2.133, -5.943], [-4.176, -6.243, -5.903], [-4.172, -2.132, -5.927], [-8.347, -10.384, -5.924], [-4.174, -10.409, -5.942], [-6.262, -10.436, -4.428], [-6.262, -6.262, -4.428], [-10.436, -10.436, -4.428], [-2.087, -6.262, -4.428], [-2.087, -2.087, -4.428], [-6.262, -2.087, -4.428], [-6.262, -8.349, -2.952], [-6.262, -4.174, -2.952], [-10.436, -8.349, -2.952], [-2.087, -4.174, -2.952], [-6.262, -12.524, -2.952], [-10.436, -12.524, -2.952], [0.0, 0.0, -1.476], [-4.174, -8.349, -1.476], [-4.174, 0.0, -1.476], [-8.349, -8.349, -1.476], [-8.349, -4.174, -1.476], [-4.174, -4.174, -1.476], [-4.174, -10.436, 0.0], [-4.174, -6.262, 0.0], [-8.349, -10.436, 0.0], [-8.349, -6.262, 0.0], [-8.349, -2.087, 0.0], [-4.174, -2.087, 0.0], [-6.262, -2.087, 1.476], [-10.436, -10.436, 1.476], [-2.087, -2.087, 1.476], [-6.262, -10.436, 1.476], [-6.262, -6.262, 1.476], [-2.087, -6.262, 1.476], [-10.436, -12.524, 2.952], [-10.436, -8.349, 2.952], [-6.262, -12.524, 2.952], [-6.262, -8.349, 2.952], [-6.262, -4.174, 2.952], [-2.087, -4.174, 2.952], [-4.174, -4.174, 4.428], [-4.174, 0.0, 4.428], [-8.349, -4.174, 4.428], [0.0, 0.0, 4.428], [-4.174, -8.349, 4.428], [-8.349, -8.349, 4.428], [-4.165, -2.099, 5.936], [-8.395, -10.432, 5.921], [-8.349, -2.104, 5.932], [-4.182, -10.424, 5.892], [-4.142, -6.258, 5.917], [-8.332, -6.261, 5.935], [-2.07, -6.216, 7.399], [-2.082, -2.166, 7.422], [-6.223, -6.171, 7.362], [-6.259, -2.123, 7.399], [-10.49, -10.459, 7.389], [-6.272, -10.481, 7.306], [-6.298, -12.541, 8.827], [-6.367, -0.03, 8.894], [-6.248, -8.342, 8.842], [-2.082, -4.224, 9.01], [-10.432, -8.321, 8.936], [-6.175, -4.147, 9.007], [-8.402, -11.985, 10.138], [-8.322, -9.23, 10.151], [-4.289, -12.486, 10.382], [-4.194, -8.656, 10.382], [-8.308, -4.076, 10.556], [-4.115, -3.768, 10.69], [-6.576, -6.43, 10.661], [-10.026, -6.395, 10.95], [-4.213, -6.447, 11.782], [-8.778, -1.959, 11.999], [-4.234, -10.544, 12.166], [-8.146, -7.918, 12.407], [-8.4, -12.5, 12.618], [-6.571, -1.164, 13.008], [-3.377, -2.691, 13.243], [-7.632, -5.276, 13.334], [-1.512, -0.099, 13.433], [-5.748, -7.655, 13.543], [-7.336, -10.221, 13.529], [-10.255, -10.606, 13.608], [-2.767, -7.456, 13.69], [-1.778, -4.987, 14.033], [-5.968, -3.287, 14.229], [-8.67, -2.695, 14.663], [-4.397, -5.218, 14.869], [-4.486, -10.168, 14.874], [-8.545, -7.772, 15.012], [-4.391, -0.219, 15.152], [-0.228, -0.216, 15.736], [-10.686, -8.999, 15.776], [-4.428, -7.699, 15.814], [-6.567, -1.51, 15.791], [-8.639, -5.25, 15.864], [-6.464, -11.455, 15.828], [-6.511, -6.471, 15.849], [-4.424, -2.715, 15.921], [-8.618, -10.241, 15.911], [-2.336, -3.894, 15.941], [-2.271, -1.45, 16.712], [-10.74, -11.498, 16.712], [-6.497, -8.988, 16.727], [-6.56, -3.986, 16.76], [-2.364, -6.487, 16.742], [-7.912, -1.45, 18.192], [-3.74, -3.946, 18.231], [-7.915, -6.46, 18.2], [-3.738, -8.971, 18.168], [-7.91, -11.476, 18.206], [-5.127, -1.452, 18.217], [-9.288, -3.96, 18.243], [-5.108, -6.464, 18.21], [-9.292, -8.968, 18.234], [-5.109, -11.49, 18.201], [-2.353, -1.449, 19.715], [-6.502, -3.937, 19.719], [-2.334, -6.458, 19.713], [-6.53, -8.952, 19.703], [-10.67, -11.459, 19.704], [-8.598, -2.679, 20.549], [-4.428, -5.208, 20.553], [-8.603, -7.692, 20.621], [-4.42, -10.195, 20.49], [-4.426, -0.198, 20.594], [-6.51, -1.433, 20.579], [-2.347, -3.939, 20.557], [-6.524, -6.449, 20.561], [-10.691, -8.947, 20.577], [-6.53, -11.465, 20.525], [-0.257, -0.167, 21.41], [-4.436, -2.707, 21.502], [-8.602, -5.181, 21.428], [-4.438, -7.695, 21.441], [-8.612, -10.199, 21.471], [-7.191, -2.676, 22.915], [-3.02, -5.198, 22.878], [-7.2, -7.648, 23.053], [-11.409, -10.19, 22.916], [-3.007, -0.157, 22.978], [-1.677, -2.671, 22.877], [-5.836, -5.196, 22.923], [-10.033, -7.702, 23.001], [-5.85, -10.159, 22.731], [-5.836, -0.179, 22.958]]}, "structure_relaxed_in_r2scan": {"lattice_angstrom": [[-8.349, 0.0, 0.0], [-4.174, -12.523, 0.0], [-0.323, 2.404, 40.833]], "species": ["Mg", "Mg", "Mg", "Mg", "Mg", "Cu", "Cu", "Cu", "Cu", "Cu", "Cu", "Cu", "Cu", "Cu", "Cu", "Mg", "Mg", "Mg", "Mg", "Mg", "Mg", "Mg", "Mg", "Mg", "Mg", "Mg", "P", "P", "P", "P", "P", "P", "In", "In", "Mg", "In", "In", "In", "In", "P", "P", "P", "P", "P", "P", "In", "In", "In", "In", "In", "In", "P", "P", "P", "P", "P", "P", "In", "In", "In", "In", "In", "In", "P", "P", "P", "P", "P", "P", "In", "In", "In", "In", "In", "In", "P", "P", "P", "P", "P", "P", "In", "In", "In", "In", "In", "In", "P", "P", "P", "P", "P", "P", "In", "In", "In", "In", "In", "In", "P", "P", "P", "P", "P", "P", "In", "In", "In", "In", "In", "In", "P", "P", "P", "P", "P", "P", "In", "In", "In", "In", "In", "In", "Mg", "Mg", "P", "P", "P", "P", "P", "Mg", "Mg", "Mg", "Mg", "Mg", "Mg", "Mg", "Mg", "P", "P", "Mg", "Mg", "Mg", "Mg", "Mg", "Cu", "Cu", "Cu", "Cu", "Cu", "Cu", "Cu", "Cu", "Cu", "Cu", "Mg", "Mg", "Mg", "Mg", "Mg", "Mg", "Mg", "Mg", "Mg", "Mg", "Mg", "Mg", "Mg", "Mg", "Mg", "Mg", "Mg", "Mg", "Mg", "Mg", "Cu", "Cu", "Cu", "Cu", "Cu", "Cu", "Cu", "Cu", "Cu", "Cu", "Mg", "Mg", "Mg", "Mg", "Mg", "Mg", "Mg", "Mg", "Mg", "Mg", "Mg", "Mg", "Mg", "Mg", "Mg"], "cartesian_positions_angstrom": [[-8.339, -7.551, -16.456], [-3.976, -0.063, -16.425], [-8.342, -2.58, -16.462], [-4.148, -10.016, -16.373], [-4.138, -5.164, -16.421], [-8.343, -5.048, -15.749], [-0.109, -0.076, -15.78], [-4.139, -2.57, -15.603], [-8.374, -10.096, -15.492], [-10.424, -8.755, -15.498], [-10.43, -11.475, -15.502], [-6.244, -1.328, -15.56], [-6.278, -8.718, -15.432], [-6.223, -3.809, -15.422], [-2.094, -3.966, -15.421], [-6.308, -6.227, -14.561], [-6.133, -11.119, -14.478], [-1.944, -1.581, -14.458], [-10.249, -6.404, -14.255], [-4.362, -8.374, -13.627], [-4.594, -0.205, -13.591], [-4.178, -4.029, -13.458], [-10.34, -10.104, -13.397], [-8.251, -4.048, -13.407], [-7.867, -8.476, -13.368], [-7.818, -0.104, -13.323], [-4.135, -6.245, -12.15], [-8.335, -6.298, -12.077], [-4.134, -10.441, -11.967], [-8.387, -2.078, -11.889], [-4.202, -2.082, -11.79], [-8.36, -10.502, -11.782], [-10.432, -6.278, -10.561], [-6.212, -6.252, -10.583], [-4.189, -0.036, -10.441], [-6.382, -2.27, -10.38], [-2.016, -2.22, -10.368], [-6.119, -10.314, -10.36], [-10.561, -10.322, -10.236], [-2.104, 0.006, -8.888], [-6.259, -0.04, -8.865], [-6.231, -8.251, -8.904], [-2.083, -4.272, -8.896], [-6.27, -4.292, -8.876], [-10.448, -8.233, -8.848], [-8.328, -8.314, -7.436], [-8.357, -4.234, -7.416], [-4.181, -8.295, -7.386], [-4.17, -4.205, -7.435], [-4.178, 0.007, -7.272], [-0.01, -0.012, -7.344], [-8.347, -6.276, -5.89], [-8.352, -2.125, -5.926], [-4.176, -6.241, -5.884], [-4.172, -2.129, -5.909], [-8.347, -10.387, -5.908], [-4.176, -10.417, -5.925], [-6.262, -10.436, -4.428], [-6.262, -6.262, -4.428], [-10.436, -10.436, -4.428], [-2.087, -6.262, -4.428], [-2.087, -2.087, -4.428], [-6.262, -2.087, -4.428], [-6.262, -8.349, -2.952], [-6.262, -4.174, -2.952], [-10.436, -8.349, -2.952], [-2.087, -4.174, -2.952], [-6.262, -12.524, -2.952], [-10.436, -12.524, -2.952], [0.0, 0.0, -1.476], [-4.174, -8.349, -1.476], [-4.174, 0.0, -1.476], [-8.349, -8.349, -1.476], [-8.349, -4.174, -1.476], [-4.174, -4.174, -1.476], [-4.174, -10.436, 0.0], [-4.174, -6.262, 0.0], [-8.349, -10.436, 0.0], [-8.349, -6.262, 0.0], [-8.349, -2.087, 0.0], [-4.174, -2.087, 0.0], [-6.262, -2.087, 1.476], [-10.436, -10.436, 1.476], [-2.087, -2.087, 1.476], [-6.262, -10.436, 1.476], [-6.262, -6.262, 1.476], [-2.087, -6.262, 1.476], [-10.436, -12.524, 2.952], [-10.436, -8.349, 2.952], [-6.262, -12.524, 2.952], [-6.262, -8.349, 2.952], [-6.262, -4.174, 2.952], [-2.087, -4.174, 2.952], [-4.174, -4.174, 4.428], [-4.174, 0.0, 4.428], [-8.349, -4.174, 4.428], [0.0, 0.0, 4.428], [-4.174, -8.349, 4.428], [-8.349, -8.349, 4.428], [-4.155, -2.093, 5.913], [-8.383, -10.438, 5.898], [-8.336, -2.102, 5.918], [-4.181, -10.433, 5.864], [-4.122, -6.252, 5.908], [-8.334, -6.259, 5.921], [-2.06, -6.215, 7.442], [-2.069, -2.159, 7.419], [-6.212, -6.187, 7.352], [-6.24, -2.129, 7.402], [-10.485, -10.467, 7.369], [-6.261, -10.472, 7.309], [-6.282, -12.531, 8.813], [-6.35, -0.033, 8.867], [-6.209, -8.345, 8.819], [-2.032, -4.189, 8.986], [-10.412, -8.37, 8.847], [-6.123, -4.162, 8.998], [-8.388, -11.979, 10.14], [-8.323, -9.198, 10.122], [-4.266, -12.474, 10.374], [-4.108, -8.657, 10.347], [-8.251, -4.04, 10.529], [-4.05, -3.813, 10.691], [-6.514, -6.458, 10.688], [-9.892, -6.137, 11.55], [-4.141, -6.494, 11.76], [-8.745, -1.943, 11.98], [-4.18, -10.538, 12.125], [-8.028, -7.903, 12.372], [-8.411, -12.444, 12.642], [-6.592, -1.089, 13.041], [-3.428, -2.673, 13.282], [-7.484, -5.233, 13.486], [-1.52, -0.081, 13.405], [-5.748, -7.634, 13.574], [-7.35, -10.2, 13.594], [-10.257, -10.556, 13.614], [-2.888, -7.502, 13.803], [-1.725, -5.074, 14.034], [-5.959, -3.221, 14.228], [-8.676, -2.678, 14.655], [-4.455, -5.198, 14.965], [-4.5, -10.173, 14.879], [-8.599, -7.754, 14.986], [-4.424, -0.21, 15.195], [-0.25, -0.202, 15.715], [-10.713, -9.004, 15.821], [-4.473, -7.711, 15.874], [-6.591, -1.492, 15.801], [-8.659, -5.246, 15.916], [-6.49, -11.452, 15.836], [-6.546, -6.481, 15.869], [-4.447, -2.71, 15.955], [-8.645, -10.236, 15.937], [-2.362, -3.896, 15.888], [-2.283, -1.454, 16.704], [-10.778, -11.483, 16.726], [-6.54, -8.983, 16.748], [-6.588, -3.968, 16.77], [-2.392, -6.491, 16.779], [-7.938, -1.437, 18.187], [-3.762, -3.956, 18.225], [-7.935, -6.473, 18.216], [-3.763, -8.969, 18.187], [-7.929, -11.481, 18.208], [-5.155, -1.456, 18.222], [-9.313, -3.971, 18.24], [-5.137, -6.461, 18.222], [-9.324, -8.976, 18.242], [-5.131, -11.486, 18.198], [-2.373, -1.451, 19.692], [-6.519, -3.941, 19.726], [-2.364, -6.456, 19.72], [-6.554, -8.962, 19.707], [-10.695, -11.459, 19.701], [-8.616, -2.678, 20.511], [-4.446, -5.22, 20.552], [-8.629, -7.697, 20.608], [-4.454, -10.2, 20.473], [-4.45, -0.201, 20.561], [-6.534, -1.44, 20.565], [-2.372, -3.942, 20.548], [-6.547, -6.451, 20.573], [-10.719, -8.944, 20.569], [-6.547, -11.476, 20.538], [-0.278, -0.176, 21.393], [-4.458, -2.713, 21.47], [-8.622, -5.171, 21.41], [-4.461, -7.706, 21.446], [-8.629, -10.208, 21.454], [-7.211, -2.693, 22.879], [-3.032, -5.2, 22.883], [-7.214, -7.658, 23.023], [-11.428, -10.2, 22.863], [-3.038, -0.172, 22.946], [-1.693, -2.671, 22.835], [-5.853, -5.209, 22.949], [-10.053, -7.725, 22.975], [-5.867, -10.178, 22.75], [-5.867, -0.211, 22.923]]}}], "notes_on_the_results": {"notes": ["in cells 1 and 2 the two interfaces together are rich in the semiconductor's anions, as the search could choose among a face's endings and add atoms; a real contact with fewer to draw on could have another barrier", "at electron barriers under 0.09 eV the Fermi level is inside r²SCAN's own conduction band, whose electrons may hold the barrier up", "in all of its cells the two crystals have mixed, so the interface isn't abrupt: the barrier there is that of the mixed layer found, and not of the contact's own crystal and face, and the interface energy includes the heat of that reaction, as far as this thin cell and short search let it go", "the search could add or remove atoms at the chemical potentials given, as if from a reservoir, and the interface energy includes what that gained; had the two crystals been their only source, with pure elements left over, the same cells would give 0.18 J/m², or less if those elements reacted in turn"]}, "run_times": ["structure search with the learned potential PET-MAD, 2 runs (128 to 200 atoms): 817 to 1,185 s each on 16 vCPUs (AMD EPYC).", "r²SCAN relaxation in our DFT code, 2 runs (128 to 200 atoms): 139 to 562 s each on 16 vCPUs (AMD EPYC, Intel Xeon).", "r²SCAN single point in our DFT code (128 atoms): 741 s on 16 vCPUs (AMD EPYC).", "r²SCAN single point in our DFT code (200 atoms): 246 s on 16 vCPUs (AMD EPYC)."]}